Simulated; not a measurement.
{"formula": "Li2AgPtCl8", "space_group": "P-1", "property": "magnetic ground state among collinear orders", "method": {"name": "r²SCAN", "program": "dft", "known_error": "On insulators without a U in our tests, it told rightly whether a magnet has a net moment or is an antiferromagnet in 124 of 135, missed measured ordered moments by 0.4 μB on average, and gave an order to 9 of 22 that really have none. Its competing phases and elements may have used any of our builds. Put on one zero, their energies agreed within 0.13 meV per atom in nine of ten, but about one magnetic run in fifty ended in another state."}, "notes": ["The moments are spins alone, and a site's is that within a sphere whose radius is about 0.4 of its atom's shortest bond.", "A label such as Cl1 counts that element's sites, in the structure's order.", "The values with spin–orbit coupling rest on a further run, with no atom moved and the spins started along c. All the others leave it out."], "caution": "Some of these results are doubtful; see the notes after them.", "values": {"magnetic_order": "antiferromagnetic", "kind_of_order_is_decided_in_this_method": true, "net_moment_μB_per_formula_unit": 0.0, "site_moments_μB": {"Ag": [0.27, -0.27], "Cl1": [0.07, -0.07], "Cl4": [0.08, -0.08]}, "with_spin_orbit": {"sizes_of_spin_moments_μB": {"Ag": 0.27}}, "without_it_on_the_same_k_points": {"sizes_of_spin_moments_μB": {"Ag": 0.27}}, "list_of_orders": [{"order": "the ground state's order (spins opposed in none of the Ag–Ag pairs at 6.06 Å and all at 6.33 Å)", "energy_meV_per_magnetic_atom": -9.4}, {"order": "spins opposed in all of the Ag–Ag pairs at 6.06 Å and none at 6.33 Å", "energy_meV_per_magnetic_atom": -9.1}, {"order": "no moments", "energy_meV_per_magnetic_atom": 0}]}, "structure": {"cell": {"a": 6.066, "b": 6.326, "c": 7.669, "alpha": 83.43, "beta": 81.71, "gamma": 77.76}, "sites": [["Li", "2i", 0.4326, 0.4456, 0.2537], ["Ag", "1a", 0, 0, 0], ["Pt", "1b", 0, 0, 0.5], ["Cl", "2i", 0.1802, 0.1373, 0.6969], ["Cl", "2i", 0.2256, 0.1449, 0.2632], ["Cl", "2i", 0.2707, 0.6752, 0.5105], ["Cl", "2i", 0.2936, 0.6759, 0.9988]], "relaxed_in": "r²SCAN", "starting_structure": "a calculated one from the Alexandria database"}, "ground_state": {"method": "r²SCAN", "program": "dft", "energy_above_hull_meV_per_atom": 56}, "notes_on_the_results": {"notes": ["By their coarse meshes of k-points, the list's energies can be several meV off.", "Spins are parallel out to 6.07 Å, and opposed in all of the Ag–Ag pairs at 6.33 Å and in none at 7.67 Å. The spins form alternating (010) layers, 6.2 Å apart.", "This is the lowest state found from nine collinear starts. The list's distances and energies, per Ag, are from rougher runs with fewer k-points, on the structure relaxed from parallel spins. With the two compared states relaxed and with the full k-points, this state lies 30 meV per Ag below the state without moments. In the list, the state at 0 is a metal.", "This order ends lower than in the list, after a relaxation that shifts atoms by up to 0.06 Å.", "In r²SCAN, a gap as narrow as this crystal's is often half the real one, or less."]}}